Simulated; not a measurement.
{"formula": "Sc3Zn2Ga3", "space_group": "Cmcm", "property": "magnetic ground state among collinear orders", "method": {"name": "r²SCAN", "program": "dft", "known_error": "On metals with no moment on V to Ni or in an f shell in our tests, it told rightly whether a magnet has a net moment or is an antiferromagnet in 4 of 7, gave moments to 7 of 18 that have no magnetic order, and made weak magnets' moments several times too large. Its competing phases and elements may have used any of our builds. Put on one zero, their energies agreed within 0.13 meV per atom in nine of ten, but about one magnetic run in fifty ended in another state."}, "notes": ["The moments are spins alone, and a site's is that within a sphere whose radius is about 0.4 of its atom's shortest bond.", "A label such as Sc1 counts that element's sites, in the structure's order.", "The polarisation is averaged over about 0.1 eV."], "caution": "Some of these results are doubtful; see the notes after them.", "values": {"magnetic_order": "ferromagnetic", "kind_of_order_is_decided_in_this_method": false, "net_moment_μB_per_formula_unit": 0.79, "magnetisation_T": 0.064, "site_moments_μB": {"Sc1": 0.19, "Sc2": 0.12}, "spin_polarisation_at_fermi_level_percent": 25, "list_of_orders": [{"order": "parallel spins", "energy_meV_per_magnetic_atom": 0}, {"order": "spins opposed in half of the Sc1–Sc1 pairs at 7.46 Å", "energy_meV_per_magnetic_atom": 3.9}, {"order": "spins opposed in all of the Sc1–Sc1 pairs at 7.46 Å", "energy_meV_per_magnetic_atom": 6.3}, {"order": "no moments", "energy_meV_per_magnetic_atom": 17.3}]}, "structure": {"cell": {"a": 4.146, "b": 10.136, "c": 13.697}, "sites": [["Sc", "4c", 0, 0.1458, 0.25], ["Sc", "8f", 0, 0.4193, 0.1145], ["Zn", "8f", 0, 0.2872, 0.5991], ["Ga", "4c", 0, 0.8573, 0.25], ["Ga", "8f", 0, 0.1084, 0.043]], "relaxed_in": "r²SCAN", "starting_structure": "a calculated one from the Alexandria database"}, "ground_state": {"method": "r²SCAN", "program": "dft", "energy_above_hull_meV_per_atom": 48}, "notes_on_the_results": {"notes": ["By their coarse meshes of k-points, the list's energies can be several meV off.", "The magnetic order is undecided, since the lowest states are too close to rank with confidence. One of them has opposed spins and no net moment, and the values are for another. DFT often gives a metal weak moments that the real one lacks, so this one's may not be real.", "This is the lowest state found from 11 collinear starts. The list's distances and energies, per Sc, are from rougher runs with fewer k-points, on the structure relaxed from parallel spins. With the full k-points, and relaxed only where that promised a gain, the best other state lies 3.7 meV per Sc higher."]}}